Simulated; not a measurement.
{"formula": "Sc4C2As", "space_group": "Cmcm", "property": "relaxed structure and formation energy", "method": {"name": "r²SCAN", "program": "dft", "known_error": "On alloys and other crystals with few anions or none in our tests, it missed measured formation enthalpies by 0.05 eV per atom and volumes by 1.5% on average. Its competing phases and elements may have used any of our builds. Put on one zero, their energies agreed within 0.13 meV per atom in nine of ten, but about one magnetic run in fifty ended in another state."}, "notes": ["A learned potential took the relaxation's first steps, and DFT finished it. No distortion of lower symmetry was looked for, except any that an order of spins or orbitals brings, so the crystal may be unstable against one.", "The hull is built from a list of measured and predicted phases of these elements, in the same method. Most of those were relaxed by a learned potential and then loosely by DFT, which in a few left the potential's cell as it was.", "In our tests the cohesive energies of 22 transition metals missed by 0.4 eV per atom on average, and a compound carries its elements' errors in proportion.", "The states at the Fermi level are averaged over about 0.1 eV.", "A label such as Sc1 counts that element's sites, in the structure's order.", "Our list of phases has no other structure of this formula, so none was compared.", "r²SCAN can give a metal moments that are too large, or that the real one lacks, and can choose the wrong order."], "caution": "Some of these results are doubtful; see the notes after them.", "structure": {"cell": {"a": 3.494, "b": 11.178, "c": 11.552}, "sites": [["Sc", "4a", 0, 0, 0], ["Sc", "4c", 0, 0.4307, 0.25], ["Sc", "8f", 0, 0.2626, 0.606], ["C", "8f", 0, 0.3656, 0.0599], ["As", "4c", 0, 0.1117, 0.25]], "relaxed_in": "r²SCAN", "before_relaxation": {"source": "a calculated one from the Open Quantum Materials Database", "space_group": "Cmcm", "cell": {"a": 3.503, "b": 11.171, "c": 11.571}, "sites": [["Sc", "4a", 0, 0, 0], ["Sc", "4c", 0, 0.4313, 0.25], ["Sc", "8f", 0, 0.2628, 0.6056], ["C", "8f", 0, 0.3657, 0.0604], ["As", "4c", 0, 0.1123, 0.25]]}}, "values": {"formation_energy_eV_per_atom": -0.945, "energy_above_hull_meV_per_atom": 0, "cohesive_energy_eV_per_atom": 5.83, "band_gap_eV": 0.0, "states_at_fermi_level_per_eV_per_atom": 0.17, "unenhanced_sommerfeld_coefficient_mJ_per_K2_per_mol_of_atoms": 0.39, "density_g_per_cm3": 4.1, "volume_Å3_per_atom": 16.11, "magnetic_order": "antiferromagnetic", "kind_of_order_is_decided_in_this_method": false, "net_moment_μB_per_formula_unit": 0.0, "dimensions_of_bonding": 3, "is_polar": false, "nearest_neighbours_Å": {"Sc–C": 2.24, "Sc–As": 2.67}, "neighbours": {"Sc1": "4 C at 2.41 Å, 2 As at 3.15 Å and 12 Sc at 3.18 to 3.49 Å [ScC₄As₂ octahedron, angles 87 to 93°]", "Sc2": "2 C at 2.31 Å (143° apart), 2 As at 2.67 Å and 10 Sc (4 at 3.24, 4 at 3.46 and 2 at 3.49 Å) [1 more As at 3.57 Å]", "Sc3": "3 C (1 at 2.24 and 2 at 2.32 Å), 2 As at 2.79 Å and 10 Sc at 3.02 to 3.49 Å", "C": "6 Sc at 2.24 to 2.41 Å", "As": "8 Sc (2 at 2.67, 4 at 2.79 and 2 at 3.15 Å)"}, "lowest_mixture_of_other_formulas": [{"formula": "Sc4C3", "space_group": "I-43d", "share_of_atoms": 0.5, "formation_energy_eV_per_atom": -0.641, "structure_is_from": "the Materials Project"}, {"formula": "Sc3CAs", "space_group": "Cmcm", "share_of_atoms": 0.357, "formation_energy_eV_per_atom": -1.022, "structure_is_from": "OQMD"}, {"formula": "ScAs", "space_group": "Fm-3m", "share_of_atoms": 0.143, "formation_energy_eV_per_atom": -1.593, "structure_is_from": "the Materials Project"}], "energy_above_that_mixture_meV_per_atom": -32}, "notes_on_the_results": {"notes": ["Through its 4 C and 2 As, Sc1 shares edges with 12 Sc, and corners with 10 Sc (Sc–C/As–Sc 133 to 176°). Through its 2 C and 2 As, Sc2 shares edges with 6 Sc, and corners with 12 Sc (Sc–C/As–Sc 82 to 167°). Through its 3 C and 2 As, Sc3 shares edges with 9 Sc, and corners with 11 Sc (Sc–C/As–Sc 89 to 176°).", "The formation energy is relative to hcp Sc (ferromagnetic in r²SCAN, unlike the real metal; the moments lower that metal by about 40 meV per Sc atom), graphite and black As (not its usual form).", "The relaxed crystal is itself among the listed phases, one from OQMD.", "The magnetic order is undecided, since the lowest states are too close to rank with confidence.", "It has no gap, as the valence and conduction bands overlap, by at least 0.27 eV."]}, "run_times": {"relaxation_and_ground_state": ["The learned potential PET-MAD, first guess at the structure, which DFT may not use (14 atoms): 12 s on 4 vCPUs (AMD EPYC).", "r²SCAN single point, 10 runs (spin-polarised): from 9 s (14 atoms, 48 k-points) to 53 s (28 atoms, 96 k-points, light settings) on 16 vCPUs, summing to 4.7 min.", "r²SCAN single point, 4 runs: from 14 s (14 atoms, 192 k-points, light settings) to 5.5 min (56 atoms, 48 k-points, spin-polarised, light settings) on 4 vCPUs, summing to 8.2 min.", "r²SCAN relaxation (14 atoms, 192 k-points, spin-polarised, 5 steps): 48 s on 4 vCPUs (AMD EPYC).", "r²SCAN single point with band energies, 2 runs (14 atoms, 450 k-points, spin-polarised): 95 s (bands at 40 k-points) and 5.3 min (bands at 206 k-points) on 4 vCPUs (Intel Xeon).", "Together these used 2.3 vCPU-hours."]}}